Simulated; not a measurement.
{"formula": "SrPdAg", "space_group": "Cmcm", "property": "plasma frequency and Fermi velocity", "method": {"name": "r²SCAN", "program": "The DFT code and BoltzTraP2 26.3.1", "known_error": "In our tests on 28 metals, its plasma frequencies missed the measured ones by 13% in the median and were mostly too high, most of all in the magnets Fe and FeSn, at 1.7 and 2.6 times the measured."}, "notes": ["BoltzTraP2 interpolated the bands from 606 irreducible k-points. The sums over the Fermi surface are at 300 K, without spin–orbit coupling. The plasma frequency is Drude's, unscreened. All electrons are taken to have one mean free path λ, which isn't calculated. Correlations that make electrons heavier are left out."], "structure": {"cell": {"a": 4.52, "b": 10.632, "c": 5.79}, "sites": [["Sr", "4c", 0, 0.3001, 0.25], ["Pd", "4c", 0, 0.5826, 0.25], ["Ag", "4a", 0, 0, 0]], "relaxed_in": "r²SCAN", "starting_structure": "a calculated one from the Alexandria database"}, "values": {"plasma_frequency_eV": 4.84, "rms_fermi_velocity_1e5_m_per_s": 7.88, "resistivity_times_mean_free_path_1e-16_ohm_m2": 17.5, "lowest_plasma_frequency_eV": 3.96, "highest_plasma_frequency_eV": 5.55, "resistivity_times_mean_free_path_along_best_axis_1e-16_ohm_m2": 14.0, "resistivity_times_mean_free_path_along_worst_axis_1e-16_ohm_m2": 24.5}, "ground_state": {"method": "r²SCAN", "program": "dft", "energy_above_hull_meV_per_atom": 36, "magnetic_order": "none"}, "notes_on_the_results": {"notes": ["The plasma frequency is 5.55 eV along a, 4.87 along c and 3.96 along b, with a root mean square of 4.84. On their own k-mesh, these sums have 0.33 states per eV and atom at the Fermi level.", "The resistivity times λ is 14.0 × 10⁻¹⁶ Ω m² along a, 17.0 along c and 24.5 along b, with a harmonic mean of 17.5."]}, "run_times": {"this_property": ["r²SCAN single point with band energies (6 atoms, 320 k-points, bands at 98 k-points): 17 s on 4 vCPUs (AMD EPYC).", "r²SCAN single point with band energies, 4 runs (6 atoms, 320 k-points): from 8 s (bands at 280 k-points) to 15 s (bands at 320 k-points) on 16 vCPUs (AMD EPYC), summing to 44 s.", "BoltzTraP2, band interpolation and Boltzmann transport, 3 runs (6 atoms): from 7 s (3 bands, 98 irreducible k-points) to 9 s (4 bands, 606 irreducible k-points) on 4 vCPUs (Intel Xeon), summing to 25 s.", "Together these used 15 vCPU-minutes."]}}